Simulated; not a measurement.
{"series": "A free film of polar orthorhombic (Pca2₁) ZrO2 with (010) faces, 6 layers of cations thick, in a 2×1 cell, at its crystal's own lattice, bare, doped with 1 × (a dopant's neutral group) in the cell", "what_changes": "the dopant", "about": "These values are gathered from the members' own records, and the series may have further members that aren't given here. A pair of members is compared in the methods that have both. The methods disagree on it if two put it in opposite orders, each by more than any stated margin, and it's otherwise too close to tell if one is within that margin. Signs are counted likewise. A percentage is null where the mean size is within the margin. Agreement between methods doesn't show that they're right.", "quantities": [{"quantity": "the segregation energy from the middle to the top layer, in eV for each atom of the first-named dopant", "methods_and_checks": ["Single points, in VASP unless another code is named, on r²SCAN+rVV10 structures that the learned potential PET-MAD searched, at 0 K with static nuclei. One-shot HSE06 is HSE06's energy and levels on r²SCAN+rVV10's orbitals, without self-consistency. Each member is in the lowest form that was found to keep its phase and its dopants' depth, and their sites in those needn't be alike. r²SCAN+rVV10's segregation energies, against 4 estimated from annealed surfaces (Y in ZrO2 and Al2O3, Ca in MgO and Mg in Al2O3): 143% off on average (our mark is 50%), and 3 are too large in size; 4 of 4 have the right sign. This missed our marks. Their trends across dopants, and the solution energies, are unchecked. A search with twice the effort, from another seed, found a lower form, by over 0.05 eV a cell, in 3 of 35 of the dopants' depths that keep their phase. The largest gain was 1.05 eV a cell, or 70% of their mean solution energy."], "members": [{"member": "2 N for O and 1 O vacancy", "note": "Its record lists doubts. With the dopants in the middle, the bonds of a face's layer change by 0.32 Å, though the film passes our mark, so the values that count from it include that rearrangement.", "r²SCAN+rVV10": -0.097, "r²SCAN": -0.058, "PBEsol": -0.057, "LDA": -0.125, "one-shot HSE06": -0.041}, {"member": "1 Sr for Zr and 1 O vacancy", "note": "Its record lists doubts. With the dopants in the middle, the bonds of a face's layer change by 0.38 Å, though the film passes our mark, so the values that count from it include that rearrangement.", "r²SCAN+rVV10": -0.995, "r²SCAN": -0.913, "PBEsol": -0.714, "LDA": -0.748, "one-shot HSE06": -0.821}, {"member": "1 Al for Zr and 1 interstitial H", "note": "Its record lists doubts.", "r²SCAN+rVV10": -1.208, "r²SCAN": -1.219, "PBEsol": -1.07, "LDA": -1.122, "one-shot HSE06": -1.417}, {"member": "1 La for Zr and 1 interstitial H", "note": "Its record lists doubts.", "r²SCAN+rVV10": -1.565, "r²SCAN": -1.549, "PBEsol": -1.274, "LDA": -1.3, "one-shot HSE06": -1.597}, {"member": "2 Al for Zr and 1 O vacancy", "note": "Its record lists doubts. With the dopants in the middle, the bonds of a face's layer change by 0.36 Å, though the film passes our mark, so the values that count from it include that rearrangement.", "r²SCAN+rVV10": -0.49, "r²SCAN": -0.427, "PBEsol": -0.392, "LDA": -0.543, "one-shot HSE06": -0.443}, {"member": "2 Gd for Zr and 1 O vacancy", "note": "Its record lists doubts. With the dopants in the middle, the bonds of a face's layer change by 0.32 Å, though the film passes our mark, so the values that count from it include that rearrangement.", "r²SCAN+rVV10": 0.105, "r²SCAN": 0.184, "PBEsol": 0.186, "LDA": 0.064, "one-shot HSE06": 0.214}, {"member": "2 La for Zr and 1 O vacancy", "note": "Its record lists doubts.", "r²SCAN+rVV10": -0.617, "r²SCAN": -0.575, "PBEsol": -0.404, "LDA": -0.44, "one-shot HSE06": -0.487}, {"member": "2 Y for Zr and 1 O vacancy", "note": "Its record lists doubts. With the dopants in the middle, the bonds of a face's layer change by 0.31 Å, though the film passes our mark, so the values that count from it include that rearrangement.", "r²SCAN+rVV10": 0.117, "r²SCAN": 0.206, "PBEsol": 0.179, "LDA": 0.039, "one-shot HSE06": 0.252}, {"member": "1 Ge for Zr", "note": "Its record lists doubts.", "r²SCAN+rVV10": -0.467, "r²SCAN": -0.471, "PBEsol": -0.465, "LDA": -0.521, "one-shot HSE06": -0.655}, {"member": "1 Si for Zr", "note": "Its record lists doubts.", "r²SCAN+rVV10": -0.907, "r²SCAN": -0.972, "PBEsol": -0.819, "LDA": -0.815, "one-shot HSE06": -1.208}, {"member": "1 Ti for Zr", "note": "Its record lists doubts.", "r²SCAN+rVV10": -0.496, "r²SCAN": -0.492, "PBEsol": -0.559, "LDA": -0.646, "one-shot HSE06": -0.623}], "agreement": {"margin": 0.03, "all methods": {"on_each_member's_sign": {"agree": 11, "disagree": 0}, "on_each_pair's_order": {"agree": 47, "disagree": 5, "too_close_to_tell": 3}}, "r²SCAN against r²SCAN+rVV10": {"on_each_member's_sign": {"agree": 11, "disagree": 0}, "on_each_pair's_order": {"agree": 50, "disagree": 1, "too_close_to_tell": 4}, "mean_difference": 0.0304, "mean_absolute_difference_as_percent_of_the_mean_size": 7.0, "mean_absolute_difference_in_changes_between_members_as_percent_of_their_mean_size": 8.8}, "PBEsol against r²SCAN+rVV10": {"on_each_member's_sign": {"agree": 11, "disagree": 0}, "on_each_pair's_order": {"agree": 47, "disagree": 3, "too_close_to_tell": 5}, "mean_difference": 0.112, "mean_absolute_difference_as_percent_of_the_mean_size": 19.2, "mean_absolute_difference_in_changes_between_members_as_percent_of_their_mean_size": 20.6}, "LDA against r²SCAN+rVV10": {"on_each_member's_sign": {"agree": 11, "disagree": 0}, "on_each_pair's_order": {"agree": 47, "disagree": 4, "too_close_to_tell": 4}, "mean_difference": 0.0421, "mean_absolute_difference_as_percent_of_the_mean_size": 18.0, "mean_absolute_difference_in_changes_between_members_as_percent_of_their_mean_size": 25.8}, "one-shot HSE06 against r²SCAN+rVV10": {"on_each_member's_sign": {"agree": 11, "disagree": 0}, "on_each_pair's_order": {"agree": 48, "disagree": 3, "too_close_to_tell": 4}, "mean_difference": -0.0187, "mean_absolute_difference_as_percent_of_the_mean_size": 21.3, "mean_absolute_difference_in_changes_between_members_as_percent_of_their_mean_size": 30.3}}}, {"quantity": "the segregation energy from the middle to the second layer, in eV for each atom of the first-named dopant", "methods_and_checks": ["Single points, in VASP unless another code is named, on r²SCAN+rVV10 structures that the learned potential PET-MAD searched, at 0 K with static nuclei. One-shot HSE06 is HSE06's energy and levels on r²SCAN+rVV10's orbitals, without self-consistency. Each member is in the lowest form that was found to keep its phase and its dopants' depth, and their sites in those needn't be alike. r²SCAN+rVV10's segregation energies, against 4 estimated from annealed surfaces (Y in ZrO2 and Al2O3, Ca in MgO and Mg in Al2O3): 143% off on average (our mark is 50%), and 3 are too large in size; 4 of 4 have the right sign. This missed our marks. Their trends across dopants, and the solution energies, are unchecked. A search with twice the effort, from another seed, found a lower form, by over 0.05 eV a cell, in 3 of 35 of the dopants' depths that keep their phase. The largest gain was 1.05 eV a cell, or 70% of their mean solution energy."], "members": [{"member": "2 N for O and 1 O vacancy", "note": "Its record lists doubts. With the dopants in the middle, the bonds of a face's layer change by 0.32 Å, though the film passes our mark, so the values that count from it include that rearrangement.", "r²SCAN+rVV10": -0.107, "r²SCAN": -0.076, "PBEsol": -0.042, "LDA": -0.071, "one-shot HSE06": -0.023}, {"member": "1 Sr for Zr and 1 O vacancy", "note": "Its record lists doubts. With the dopants in the middle, the bonds of a face's layer change by 0.38 Å, though the film passes our mark, so the values that count from it include that rearrangement.", "r²SCAN+rVV10": 0.221, "r²SCAN": 0.168, "PBEsol": 0.285, "LDA": 0.41, "one-shot HSE06": 0.159}, {"member": "1 Al for Zr and 1 interstitial H", "note": "Its record lists doubts.", "r²SCAN+rVV10": -0.678, "r²SCAN": -0.701, "PBEsol": -0.607, "LDA": -0.668, "one-shot HSE06": -0.829}, {"member": "1 La for Zr and 1 interstitial H", "note": "Its record lists doubts.", "r²SCAN+rVV10": -0.404, "r²SCAN": -0.438, "PBEsol": -0.419, "LDA": -0.409, "one-shot HSE06": -0.593}, {"member": "2 Al for Zr and 1 O vacancy", "note": "Its record lists doubts. With the dopants in the middle, the bonds of a face's layer change by 0.36 Å, though the film passes our mark, so the values that count from it include that rearrangement.", "r²SCAN+rVV10": -0.131, "r²SCAN": -0.089, "PBEsol": -0.074, "LDA": -0.139, "one-shot HSE06": -0.076}, {"member": "2 Gd for Zr and 1 O vacancy", "note": "Its record lists doubts. With the dopants in the middle, the bonds of a face's layer change by 0.32 Å, though the film passes our mark, so the values that count from it include that rearrangement.", "r²SCAN+rVV10": -0.091, "r²SCAN": -0.115, "PBEsol": -0.083, "LDA": -0.013, "one-shot HSE06": -0.131}, {"member": "2 La for Zr and 1 O vacancy", "note": "Its record lists doubts.", "r²SCAN+rVV10": -0.524, "r²SCAN": -0.564, "PBEsol": -0.469, "LDA": -0.391, "one-shot HSE06": -0.617}, {"member": "2 Y for Zr and 1 O vacancy", "note": "Its record lists doubts. With the dopants in the middle, the bonds of a face's layer change by 0.31 Å, though the film passes our mark, so the values that count from it include that rearrangement.", "r²SCAN+rVV10": 0.023, "r²SCAN": 0.001, "PBEsol": 0.029, "LDA": 0.099, "one-shot HSE06": -0.032}, {"member": "1 Ge for Zr", "note": "Its record lists doubts.", "r²SCAN+rVV10": -0.471, "r²SCAN": -0.481, "PBEsol": -0.482, "LDA": -0.567, "one-shot HSE06": -0.6}, {"member": "1 Si for Zr", "note": "Its record lists doubts.", "r²SCAN+rVV10": -0.894, "r²SCAN": -0.913, "PBEsol": -0.87, "LDA": -0.927, "one-shot HSE06": -1.029}, {"member": "1 Ti for Zr", "note": "Its record lists doubts.", "r²SCAN+rVV10": -0.324, "r²SCAN": -0.317, "PBEsol": -0.344, "LDA": -0.418, "one-shot HSE06": -0.431}], "agreement": {"margin": 0.03, "all methods": {"on_each_member's_sign": {"agree": 8, "disagree": 1, "too_close_to_tell": 2}, "on_each_pair's_order": {"agree": 46, "disagree": 3, "too_close_to_tell": 6}}, "r²SCAN against r²SCAN+rVV10": {"on_each_member's_sign": {"agree": 10, "disagree": 0, "too_close_to_tell": 1}, "on_each_pair's_order": {"agree": 52, "disagree": 0, "too_close_to_tell": 3}, "mean_difference": -0.0132, "mean_absolute_difference_as_percent_of_the_mean_size": 7.9, "mean_absolute_difference_in_changes_between_members_as_percent_of_their_mean_size": 8.6}, "PBEsol against r²SCAN+rVV10": {"on_each_member's_sign": {"agree": 10, "disagree": 0, "too_close_to_tell": 1}, "on_each_pair's_order": {"agree": 51, "disagree": 0, "too_close_to_tell": 4}, "mean_difference": 0.0276, "mean_absolute_difference_as_percent_of_the_mean_size": 10.2, "mean_absolute_difference_in_changes_between_members_as_percent_of_their_mean_size": 10.8}, "LDA against r²SCAN+rVV10": {"on_each_member's_sign": {"agree": 9, "disagree": 0, "too_close_to_tell": 2}, "on_each_pair's_order": {"agree": 49, "disagree": 1, "too_close_to_tell": 5}, "mean_difference": 0.026, "mean_absolute_difference_as_percent_of_the_mean_size": 19.6, "mean_absolute_difference_in_changes_between_members_as_percent_of_their_mean_size": 26.9}, "one-shot HSE06 against r²SCAN+rVV10": {"on_each_member's_sign": {"agree": 9, "disagree": 0, "too_close_to_tell": 2}, "on_each_pair's_order": {"agree": 48, "disagree": 1, "too_close_to_tell": 6}, "mean_difference": -0.0747, "mean_absolute_difference_as_percent_of_the_mean_size": 28.4, "mean_absolute_difference_in_changes_between_members_as_percent_of_their_mean_size": 25.0}}}, {"quantity": "the segregation energy from the second to the top layer, in eV for each atom of the first-named dopant", "methods_and_checks": ["Single points, in VASP unless another code is named, on r²SCAN+rVV10 structures that the learned potential PET-MAD searched, at 0 K with static nuclei. One-shot HSE06 is HSE06's energy and levels on r²SCAN+rVV10's orbitals, without self-consistency. Each member is in the lowest form that was found to keep its phase and its dopants' depth, and their sites in those needn't be alike. r²SCAN+rVV10's segregation energies, against 4 estimated from annealed surfaces (Y in ZrO2 and Al2O3, Ca in MgO and Mg in Al2O3): 143% off on average (our mark is 50%), and 3 are too large in size; 4 of 4 have the right sign. This missed our marks. Their trends across dopants, and the solution energies, are unchecked. A search with twice the effort, from another seed, found a lower form, by over 0.05 eV a cell, in 3 of 35 of the dopants' depths that keep their phase. The largest gain was 1.05 eV a cell, or 70% of their mean solution energy."], "members": [{"member": "2 N for O and 1 O vacancy", "note": "Its record lists doubts. With the dopants in the middle, the bonds of a face's layer change by 0.32 Å, though the film passes our mark, so the values that count from it include that rearrangement.", "r²SCAN+rVV10": 0.01, "r²SCAN": 0.019, "PBEsol": -0.014, "LDA": -0.054, "one-shot HSE06": -0.018}, {"member": "1 Sr for Zr and 1 O vacancy", "note": "Its record lists doubts. With the dopants in the middle, the bonds of a face's layer change by 0.38 Å, though the film passes our mark, so the values that count from it include that rearrangement.", "r²SCAN+rVV10": -1.216, "r²SCAN": -1.081, "PBEsol": -1.0, "LDA": -1.158, "one-shot HSE06": -0.979}, {"member": "1 Al for Zr and 1 interstitial H", "note": "Its record lists doubts.", "r²SCAN+rVV10": -0.53, "r²SCAN": -0.518, "PBEsol": -0.463, "LDA": -0.453, "one-shot HSE06": -0.588}, {"member": "1 La for Zr and 1 interstitial H", "note": "Its record lists doubts.", "r²SCAN+rVV10": -1.162, "r²SCAN": -1.111, "PBEsol": -0.855, "LDA": -0.892, "one-shot HSE06": -1.003}, {"member": "2 Al for Zr and 1 O vacancy", "note": "Its record lists doubts. With the dopants in the middle, the bonds of a face's layer change by 0.36 Å, though the film passes our mark, so the values that count from it include that rearrangement.", "r²SCAN+rVV10": -0.359, "r²SCAN": -0.339, "PBEsol": -0.318, "LDA": -0.405, "one-shot HSE06": -0.366}, {"member": "2 Gd for Zr and 1 O vacancy", "note": "Its record lists doubts. With the dopants in the middle, the bonds of a face's layer change by 0.32 Å, though the film passes our mark, so the values that count from it include that rearrangement.", "r²SCAN+rVV10": 0.196, "r²SCAN": 0.3, "PBEsol": 0.269, "LDA": 0.077, "one-shot HSE06": 0.345}, {"member": "2 La for Zr and 1 O vacancy", "note": "Its record lists doubts.", "r²SCAN+rVV10": -0.093, "r²SCAN": -0.011, "PBEsol": 0.065, "LDA": -0.049, "one-shot HSE06": 0.13}, {"member": "2 Y for Zr and 1 O vacancy", "note": "Its record lists doubts. With the dopants in the middle, the bonds of a face's layer change by 0.31 Å, though the film passes our mark, so the values that count from it include that rearrangement.", "r²SCAN+rVV10": 0.094, "r²SCAN": 0.206, "PBEsol": 0.149, "LDA": -0.059, "one-shot HSE06": 0.284}, {"member": "1 Ge for Zr", "note": "Its record lists doubts.", "r²SCAN+rVV10": 0.004, "r²SCAN": 0.01, "PBEsol": 0.017, "LDA": 0.046, "one-shot HSE06": -0.055}, {"member": "1 Si for Zr", "note": "Its record lists doubts.", "r²SCAN+rVV10": -0.013, "r²SCAN": -0.059, "PBEsol": 0.051, "LDA": 0.112, "one-shot HSE06": -0.179}, {"member": "1 Ti for Zr", "note": "Its record lists doubts.", "r²SCAN+rVV10": -0.172, "r²SCAN": -0.175, "PBEsol": -0.215, "LDA": -0.228, "one-shot HSE06": -0.193}], "agreement": {"margin": 0.03, "all methods": {"on_each_member's_sign": {"agree": 6, "disagree": 4, "too_close_to_tell": 1}, "on_each_pair's_order": {"agree": 42, "disagree": 9, "too_close_to_tell": 4}}, "r²SCAN against r²SCAN+rVV10": {"on_each_member's_sign": {"agree": 7, "disagree": 0, "too_close_to_tell": 4}, "on_each_pair's_order": {"agree": 48, "disagree": 1, "too_close_to_tell": 6}, "mean_difference": 0.0438, "mean_absolute_difference_as_percent_of_the_mean_size": 15.1, "mean_absolute_difference_in_changes_between_members_as_percent_of_their_mean_size": 12.6}, "PBEsol against r²SCAN+rVV10": {"on_each_member's_sign": {"agree": 7, "disagree": 1, "too_close_to_tell": 3}, "on_each_pair's_order": {"agree": 49, "disagree": 2, "too_close_to_tell": 4}, "mean_difference": 0.0843, "mean_absolute_difference_as_percent_of_the_mean_size": 27.6, "mean_absolute_difference_in_changes_between_members_as_percent_of_their_mean_size": 22.1}, "LDA against r²SCAN+rVV10": {"on_each_member's_sign": {"agree": 7, "disagree": 1, "too_close_to_tell": 3}, "on_each_pair's_order": {"agree": 46, "disagree": 3, "too_close_to_tell": 6}, "mean_difference": 0.0162, "mean_absolute_difference_as_percent_of_the_mean_size": 27.4, "mean_absolute_difference_in_changes_between_members_as_percent_of_their_mean_size": 26.3}, "one-shot HSE06 against r²SCAN+rVV10": {"on_each_member's_sign": {"agree": 7, "disagree": 1, "too_close_to_tell": 3}, "on_each_pair's_order": {"agree": 47, "disagree": 3, "too_close_to_tell": 5}, "mean_difference": 0.0563, "mean_absolute_difference_as_percent_of_the_mean_size": 33.7, "mean_absolute_difference_in_changes_between_members_as_percent_of_their_mean_size": 30.4}}}, {"quantity": "the change in the top's vacuum level over the bottom's, with the dopants in the top layer, in eV", "methods_and_checks": ["Single points, in VASP unless another code is named, on r²SCAN+rVV10 structures that the learned potential PET-MAD searched, at 0 K with static nuclei. One-shot HSE06 is HSE06's energy and levels on r²SCAN+rVV10's orbitals, without self-consistency. Each member is in the lowest form that was found to keep its phase and its dopants' depth, and their sites in those needn't be alike. It hasn't been checked against measurements. A search with twice the effort, from another seed, found a lower form, by over 0.05 eV a cell, in 3 of 35 of the dopants' depths that keep their phase. The largest gain was 1.05 eV a cell, or 70% of their mean solution energy. A doped film often has several nearly tied forms, and which is lowest can change the vacuum's step by 1 eV, or as much as its whole size."], "members": [{"member": "2 N for O and 1 O vacancy", "note": "Its record lists doubts. With the dopants in the middle, the bonds of a face's layer change by 0.32 Å, though the film passes our mark, so the values that count from it include that rearrangement.", "r²SCAN+rVV10": -1.05, "r²SCAN": -1.06, "PBEsol": -0.97, "LDA": -0.97}, {"member": "1 Sr for Zr and 1 O vacancy", "note": "Its record lists doubts. With the dopants in the middle, the bonds of a face's layer change by 0.38 Å, though the film passes our mark, so the values that count from it include that rearrangement.", "r²SCAN+rVV10": -1.39, "r²SCAN": -1.4, "PBEsol": -1.3, "LDA": -1.31}, {"member": "1 Al for Zr and 1 interstitial H", "note": "Its record lists doubts.", "r²SCAN+rVV10": -0.9, "r²SCAN": -0.9, "PBEsol": -0.87, "LDA": -0.89}, {"member": "1 La for Zr and 1 interstitial H", "note": "Its record lists doubts.", "r²SCAN+rVV10": -1.68, "r²SCAN": -1.68, "PBEsol": -1.6, "LDA": -1.64}, {"member": "2 Al for Zr and 1 O vacancy", "note": "Its record lists doubts. With the dopants in the middle, the bonds of a face's layer change by 0.36 Å, though the film passes our mark, so the values that count from it include that rearrangement.", "r²SCAN+rVV10": -0.56, "r²SCAN": -0.56, "PBEsol": -0.52, "LDA": -0.52}, {"member": "2 Gd for Zr and 1 O vacancy", "note": "Its record lists doubts. With the dopants in the middle, the bonds of a face's layer change by 0.32 Å, though the film passes our mark, so the values that count from it include that rearrangement.", "r²SCAN+rVV10": -1.63, "r²SCAN": -1.64, "PBEsol": -1.5, "LDA": -1.5}, {"member": "2 La for Zr and 1 O vacancy", "note": "Its record lists doubts.", "r²SCAN+rVV10": -2.05, "r²SCAN": -2.06, "PBEsol": -1.92, "LDA": -1.93}, {"member": "2 Y for Zr and 1 O vacancy", "note": "Its record lists doubts. With the dopants in the middle, the bonds of a face's layer change by 0.31 Å, though the film passes our mark, so the values that count from it include that rearrangement.", "r²SCAN+rVV10": -1.52, "r²SCAN": -1.53, "PBEsol": -1.4, "LDA": -1.4}, {"member": "1 Ge for Zr", "note": "Its record lists doubts.", "r²SCAN+rVV10": -0.19, "r²SCAN": -0.19, "PBEsol": -0.18, "LDA": -0.18}, {"member": "1 Si for Zr", "note": "Its record lists doubts.", "r²SCAN+rVV10": -0.12, "r²SCAN": -0.12, "PBEsol": -0.1, "LDA": -0.11}, {"member": "1 Ti for Zr", "note": "Its record lists doubts.", "r²SCAN+rVV10": -0.13, "r²SCAN": -0.13, "PBEsol": -0.12, "LDA": -0.13}], "agreement": {"margin": 0.05, "all methods": {"on_each_member's_sign": {"agree": 11, "disagree": 0}, "on_each_pair's_order": {"agree": 52, "disagree": 0, "too_close_to_tell": 3}}, "r²SCAN against r²SCAN+rVV10": {"on_each_member's_sign": {"agree": 11, "disagree": 0}, "on_each_pair's_order": {"agree": 53, "disagree": 0, "too_close_to_tell": 2}, "mean_difference": -0.00455, "mean_absolute_difference_as_percent_of_the_mean_size": 0.4, "mean_absolute_difference_in_changes_between_members_as_percent_of_their_mean_size": 0.7}, "PBEsol against r²SCAN+rVV10": {"on_each_member's_sign": {"agree": 11, "disagree": 0}, "on_each_pair's_order": {"agree": 53, "disagree": 0, "too_close_to_tell": 2}, "mean_difference": 0.0673, "mean_absolute_difference_as_percent_of_the_mean_size": 6.6, "mean_absolute_difference_in_changes_between_members_as_percent_of_their_mean_size": 6.8}, "LDA against r²SCAN+rVV10": {"on_each_member's_sign": {"agree": 11, "disagree": 0}, "on_each_pair's_order": {"agree": 52, "disagree": 0, "too_close_to_tell": 3}, "mean_difference": 0.0582, "mean_absolute_difference_as_percent_of_the_mean_size": 5.7, "mean_absolute_difference_in_changes_between_members_as_percent_of_their_mean_size": 7.1}}}, {"quantity": "the solution energy in the middle, against the dopants' and the host's own compounds, in eV for each atom of the first-named dopant", "methods_and_checks": ["Single points, in VASP unless another code is named, on r²SCAN+rVV10 structures that the learned potential PET-MAD searched, at 0 K with static nuclei. One-shot HSE06 is HSE06's energy and levels on r²SCAN+rVV10's orbitals, without self-consistency. Each member is in the lowest form that was found to keep its phase and its dopants' depth, and their sites in those needn't be alike. r²SCAN+rVV10's segregation energies, against 4 estimated from annealed surfaces (Y in ZrO2 and Al2O3, Ca in MgO and Mg in Al2O3): 143% off on average (our mark is 50%), and 3 are too large in size; 4 of 4 have the right sign. This missed our marks. Their trends across dopants, and the solution energies, are unchecked. A search with twice the effort, from another seed, found a lower form, by over 0.05 eV a cell, in 3 of 35 of the dopants' depths that keep their phase. The largest gain was 1.05 eV a cell, or 70% of their mean solution energy."], "members": [{"member": "1 Sr for Zr and 1 O vacancy", "note": "Its record lists doubts. With the dopants in the middle, the bonds of a face's layer change by 0.38 Å, though the film passes our mark, so the values that count from it include that rearrangement.", "r²SCAN+rVV10": -0.214, "r²SCAN": -0.228, "PBEsol": -0.316, "LDA": -0.36, "one-shot HSE06": -0.241}, {"member": "2 Al for Zr and 1 O vacancy", "note": "Its record lists doubts. With the dopants in the middle, the bonds of a face's layer change by 0.36 Å, though the film passes our mark, so the values that count from it include that rearrangement.", "r²SCAN+rVV10": 0.717, "r²SCAN": 0.614, "PBEsol": 0.657, "LDA": 0.864, "one-shot HSE06": 0.605}, {"member": "2 Gd for Zr and 1 O vacancy", "note": "Its record lists doubts. With the dopants in the middle, the bonds of a face's layer change by 0.32 Å, though the film passes our mark, so the values that count from it include that rearrangement.", "r²SCAN+rVV10": -0.223, "r²SCAN": -0.212, "PBEsol": -0.236, "LDA": -0.285, "one-shot HSE06": -0.203}, {"member": "2 La for Zr and 1 O vacancy", "note": "Its record lists doubts.", "r²SCAN+rVV10": 0.007, "r²SCAN": 0.008, "PBEsol": -0.093, "LDA": -0.155, "one-shot HSE06": -0.039}, {"member": "2 Y for Zr and 1 O vacancy", "note": "Its record lists doubts. With the dopants in the middle, the bonds of a face's layer change by 0.31 Å, though the film passes our mark, so the values that count from it include that rearrangement.", "r²SCAN+rVV10": -0.19, "r²SCAN": -0.19, "PBEsol": -0.201, "LDA": -0.231, "one-shot HSE06": -0.182}, {"member": "1 Ge for Zr", "note": "Its record lists doubts.", "r²SCAN+rVV10": 0.278, "r²SCAN": 0.229, "PBEsol": 0.248, "LDA": 0.404, "one-shot HSE06": 0.337}, {"member": "1 Si for Zr", "note": "Its record lists doubts.", "r²SCAN+rVV10": 0.689, "r²SCAN": 0.8, "PBEsol": 0.646, "LDA": 0.59, "one-shot HSE06": 1.042}, {"member": "1 Ti for Zr", "note": "Its record lists doubts.", "r²SCAN+rVV10": -0.009, "r²SCAN": -0.021, "PBEsol": 0.052, "LDA": 0.176, "one-shot HSE06": 0.123}], "agreement": {"margin": 0.03, "all methods": {"on_each_member's_sign": {"agree": 6, "disagree": 0, "too_close_to_tell": 2}, "on_each_pair's_order": {"agree": 23, "disagree": 1, "too_close_to_tell": 4}}, "r²SCAN against r²SCAN+rVV10": {"on_each_member's_sign": {"agree": 6, "disagree": 0, "too_close_to_tell": 2}, "on_each_pair's_order": {"agree": 23, "disagree": 0, "too_close_to_tell": 5}, "mean_difference": -0.00687, "mean_absolute_difference_as_percent_of_the_mean_size": 12.9, "mean_absolute_difference_in_changes_between_members_as_percent_of_their_mean_size": 14.8}, "PBEsol against r²SCAN+rVV10": {"on_each_member's_sign": {"agree": 6, "disagree": 0, "too_close_to_tell": 2}, "on_each_pair's_order": {"agree": 24, "disagree": 0, "too_close_to_tell": 4}, "mean_difference": -0.0372, "mean_absolute_difference_as_percent_of_the_mean_size": 18.0, "mean_absolute_difference_in_changes_between_members_as_percent_of_their_mean_size": 13.9}, "LDA against r²SCAN+rVV10": {"on_each_member's_sign": {"agree": 6, "disagree": 0, "too_close_to_tell": 2}, "on_each_pair's_order": {"agree": 24, "disagree": 0, "too_close_to_tell": 4}, "mean_difference": -0.0065, "mean_absolute_difference_as_percent_of_the_mean_size": 41.6, "mean_absolute_difference_in_changes_between_members_as_percent_of_their_mean_size": 36.7}, "one-shot HSE06 against r²SCAN+rVV10": {"on_each_member's_sign": {"agree": 6, "disagree": 0, "too_close_to_tell": 2}, "on_each_pair's_order": {"agree": 23, "disagree": 0, "too_close_to_tell": 5}, "mean_difference": 0.0484, "mean_absolute_difference_as_percent_of_the_mean_size": 32.5, "mean_absolute_difference_in_changes_between_members_as_percent_of_their_mean_size": 35.3}}}, {"quantity": "the solution energy in the top layer, against the dopants' and the host's own compounds, in eV for each atom of the first-named dopant", "methods_and_checks": ["Single points, in VASP unless another code is named, on r²SCAN+rVV10 structures that the learned potential PET-MAD searched, at 0 K with static nuclei. One-shot HSE06 is HSE06's energy and levels on r²SCAN+rVV10's orbitals, without self-consistency. Each member is in the lowest form that was found to keep its phase and its dopants' depth, and their sites in those needn't be alike. r²SCAN+rVV10's segregation energies, against 4 estimated from annealed surfaces (Y in ZrO2 and Al2O3, Ca in MgO and Mg in Al2O3): 143% off on average (our mark is 50%), and 3 are too large in size; 4 of 4 have the right sign. This missed our marks. Their trends across dopants, and the solution energies, are unchecked. A search with twice the effort, from another seed, found a lower form, by over 0.05 eV a cell, in 3 of 35 of the dopants' depths that keep their phase. The largest gain was 1.05 eV a cell, or 70% of their mean solution energy."], "members": [{"member": "1 Sr for Zr and 1 O vacancy", "note": "Its record lists doubts. With the dopants in the middle, the bonds of a face's layer change by 0.38 Å, though the film passes our mark, so the values that count from it include that rearrangement.", "r²SCAN+rVV10": -1.209, "r²SCAN": -1.141, "PBEsol": -1.03, "LDA": -1.109, "one-shot HSE06": -1.061}, {"member": "2 Al for Zr and 1 O vacancy", "note": "Its record lists doubts. With the dopants in the middle, the bonds of a face's layer change by 0.36 Å, though the film passes our mark, so the values that count from it include that rearrangement.", "r²SCAN+rVV10": 0.227, "r²SCAN": 0.187, "PBEsol": 0.265, "LDA": 0.321, "one-shot HSE06": 0.163}, {"member": "2 Gd for Zr and 1 O vacancy", "note": "Its record lists doubts. With the dopants in the middle, the bonds of a face's layer change by 0.32 Å, though the film passes our mark, so the values that count from it include that rearrangement.", "r²SCAN+rVV10": -0.118, "r²SCAN": -0.028, "PBEsol": -0.051, "LDA": -0.221, "one-shot HSE06": 0.011}, {"member": "2 La for Zr and 1 O vacancy", "note": "Its record lists doubts.", "r²SCAN+rVV10": -0.61, "r²SCAN": -0.567, "PBEsol": -0.497, "LDA": -0.596, "one-shot HSE06": -0.526}, {"member": "2 Y for Zr and 1 O vacancy", "note": "Its record lists doubts. With the dopants in the middle, the bonds of a face's layer change by 0.31 Å, though the film passes our mark, so the values that count from it include that rearrangement.", "r²SCAN+rVV10": -0.073, "r²SCAN": 0.016, "PBEsol": -0.022, "LDA": -0.192, "one-shot HSE06": 0.07}, {"member": "1 Ge for Zr", "note": "Its record lists doubts.", "r²SCAN+rVV10": -0.188, "r²SCAN": -0.242, "PBEsol": -0.217, "LDA": -0.117, "one-shot HSE06": -0.318}, {"member": "1 Si for Zr", "note": "Its record lists doubts.", "r²SCAN+rVV10": -0.218, "r²SCAN": -0.172, "PBEsol": -0.173, "LDA": -0.225, "one-shot HSE06": -0.165}, {"member": "1 Ti for Zr", "note": "Its record lists doubts.", "r²SCAN+rVV10": -0.506, "r²SCAN": -0.512, "PBEsol": -0.507, "LDA": -0.47, "one-shot HSE06": -0.5}], "agreement": {"margin": 0.03, "all methods": {"on_each_member's_sign": {"agree": 6, "disagree": 1, "too_close_to_tell": 1}, "on_each_pair's_order": {"agree": 22, "disagree": 3, "too_close_to_tell": 3}}, "r²SCAN against r²SCAN+rVV10": {"on_each_member's_sign": {"agree": 6, "disagree": 0, "too_close_to_tell": 2}, "on_each_pair's_order": {"agree": 27, "disagree": 0, "too_close_to_tell": 1}, "mean_difference": 0.0295, "mean_absolute_difference_as_percent_of_the_mean_size": 13.8, "mean_absolute_difference_in_changes_between_members_as_percent_of_their_mean_size": 13.5}, "PBEsol against r²SCAN+rVV10": {"on_each_member's_sign": {"agree": 7, "disagree": 0, "too_close_to_tell": 1}, "on_each_pair's_order": {"agree": 25, "disagree": 0, "too_close_to_tell": 3}, "mean_difference": 0.0579, "mean_absolute_difference_as_percent_of_the_mean_size": 16.6, "mean_absolute_difference_in_changes_between_members_as_percent_of_their_mean_size": 15.2}, "LDA against r²SCAN+rVV10": {"on_each_member's_sign": {"agree": 8, "disagree": 0}, "on_each_pair's_order": {"agree": 23, "disagree": 2, "too_close_to_tell": 3}, "mean_difference": 0.0108, "mean_absolute_difference_as_percent_of_the_mean_size": 17.3, "mean_absolute_difference_in_changes_between_members_as_percent_of_their_mean_size": 19.9}, "one-shot HSE06 against r²SCAN+rVV10": {"on_each_member's_sign": {"agree": 6, "disagree": 1, "too_close_to_tell": 1}, "on_each_pair's_order": {"agree": 26, "disagree": 0, "too_close_to_tell": 2}, "mean_difference": 0.0461, "mean_absolute_difference_as_percent_of_the_mean_size": 24.0, "mean_absolute_difference_in_changes_between_members_as_percent_of_their_mean_size": 24.3}}}, {"quantity": "the solution energy in the middle, against the dopants' and the host's own compounds and free H2O at 0 K, in eV for each atom of the first-named dopant", "methods_and_checks": ["Single points, in VASP unless another code is named, on r²SCAN+rVV10 structures that the learned potential PET-MAD searched, at 0 K with static nuclei. One-shot HSE06 is HSE06's energy and levels on r²SCAN+rVV10's orbitals, without self-consistency. Each member is in the lowest form that was found to keep its phase and its dopants' depth, and their sites in those needn't be alike. r²SCAN+rVV10's segregation energies, against 4 estimated from annealed surfaces (Y in ZrO2 and Al2O3, Ca in MgO and Mg in Al2O3): 143% off on average (our mark is 50%), and 3 are too large in size; 4 of 4 have the right sign. This missed our marks. Their trends across dopants, and the solution energies, are unchecked. A search with twice the effort, from another seed, found a lower form, by over 0.05 eV a cell, in 3 of 35 of the dopants' depths that keep their phase. The largest gain was 1.05 eV a cell, or 70% of their mean solution energy."], "members": [{"member": "1 Al for Zr and 1 interstitial H", "note": "Its record lists doubts.", "r²SCAN+rVV10": 0.274, "r²SCAN": 0.317, "PBEsol": 0.291, "LDA": 0.204, "one-shot HSE06": 0.567}, {"member": "1 La for Zr and 1 interstitial H", "note": "Its record lists doubts.", "r²SCAN+rVV10": -0.62, "r²SCAN": -0.496, "PBEsol": -0.594, "LDA": -0.909, "one-shot HSE06": -0.333}], "agreement": {"margin": 0.03, "all methods": {"on_each_member's_sign": {"agree": 2, "disagree": 0}, "on_each_pair's_order": {"agree": 1, "disagree": 0}}, "r²SCAN against r²SCAN+rVV10": {"on_each_member's_sign": {"agree": 2, "disagree": 0}, "on_each_pair's_order": {"agree": 1, "disagree": 0}, "mean_difference": 0.0835, "mean_absolute_difference_as_percent_of_the_mean_size": 18.7, "mean_absolute_difference_in_changes_between_members_as_percent_of_their_mean_size": 9.1}, "PBEsol against r²SCAN+rVV10": {"on_each_member's_sign": {"agree": 2, "disagree": 0}, "on_each_pair's_order": {"agree": 1, "disagree": 0}, "mean_difference": 0.0215, "mean_absolute_difference_as_percent_of_the_mean_size": 4.8, "mean_absolute_difference_in_changes_between_members_as_percent_of_their_mean_size": 1.0}, "LDA against r²SCAN+rVV10": {"on_each_member's_sign": {"agree": 2, "disagree": 0}, "on_each_pair's_order": {"agree": 1, "disagree": 0}, "mean_difference": -0.18, "mean_absolute_difference_as_percent_of_the_mean_size": 40.2, "mean_absolute_difference_in_changes_between_members_as_percent_of_their_mean_size": 24.5}, "one-shot HSE06 against r²SCAN+rVV10": {"on_each_member's_sign": {"agree": 2, "disagree": 0}, "on_each_pair's_order": {"agree": 1, "disagree": 0}, "mean_difference": 0.29, "mean_absolute_difference_as_percent_of_the_mean_size": 64.9, "mean_absolute_difference_in_changes_between_members_as_percent_of_their_mean_size": 0.7}}}, {"quantity": "the solution energy in the top layer, against the dopants' and the host's own compounds and free H2O at 0 K, in eV for each atom of the first-named dopant", "methods_and_checks": ["Single points, in VASP unless another code is named, on r²SCAN+rVV10 structures that the learned potential PET-MAD searched, at 0 K with static nuclei. One-shot HSE06 is HSE06's energy and levels on r²SCAN+rVV10's orbitals, without self-consistency. Each member is in the lowest form that was found to keep its phase and its dopants' depth, and their sites in those needn't be alike. r²SCAN+rVV10's segregation energies, against 4 estimated from annealed surfaces (Y in ZrO2 and Al2O3, Ca in MgO and Mg in Al2O3): 143% off on average (our mark is 50%), and 3 are too large in size; 4 of 4 have the right sign. This missed our marks. Their trends across dopants, and the solution energies, are unchecked. A search with twice the effort, from another seed, found a lower form, by over 0.05 eV a cell, in 3 of 35 of the dopants' depths that keep their phase. The largest gain was 1.05 eV a cell, or 70% of their mean solution energy."], "members": [{"member": "1 Al for Zr and 1 interstitial H", "note": "Its record lists doubts.", "r²SCAN+rVV10": -0.935, "r²SCAN": -0.902, "PBEsol": -0.779, "LDA": -0.918, "one-shot HSE06": -0.85}, {"member": "1 La for Zr and 1 interstitial H", "note": "Its record lists doubts.", "r²SCAN+rVV10": -2.185, "r²SCAN": -2.045, "PBEsol": -1.868, "LDA": -2.209, "one-shot HSE06": -1.929}], "agreement": {"margin": 0.03, "all methods": {"on_each_member's_sign": {"agree": 2, "disagree": 0}, "on_each_pair's_order": {"agree": 1, "disagree": 0}}, "r²SCAN against r²SCAN+rVV10": {"on_each_member's_sign": {"agree": 2, "disagree": 0}, "on_each_pair's_order": {"agree": 1, "disagree": 0}, "mean_difference": 0.0865, "mean_absolute_difference_as_percent_of_the_mean_size": 5.5, "mean_absolute_difference_in_changes_between_members_as_percent_of_their_mean_size": 8.6}, "PBEsol against r²SCAN+rVV10": {"on_each_member's_sign": {"agree": 2, "disagree": 0}, "on_each_pair's_order": {"agree": 1, "disagree": 0}, "mean_difference": 0.236, "mean_absolute_difference_as_percent_of_the_mean_size": 15.2, "mean_absolute_difference_in_changes_between_members_as_percent_of_their_mean_size": 12.9}, "LDA against r²SCAN+rVV10": {"on_each_member's_sign": {"agree": 2, "disagree": 0}, "on_each_pair's_order": {"agree": 1, "disagree": 0}, "mean_difference": -0.0035, "mean_absolute_difference_as_percent_of_the_mean_size": 1.3, "mean_absolute_difference_in_changes_between_members_as_percent_of_their_mean_size": 3.3}, "one-shot HSE06 against r²SCAN+rVV10": {"on_each_member's_sign": {"agree": 2, "disagree": 0}, "on_each_pair's_order": {"agree": 1, "disagree": 0}, "mean_difference": 0.171, "mean_absolute_difference_as_percent_of_the_mean_size": 10.9, "mean_absolute_difference_in_changes_between_members_as_percent_of_their_mean_size": 13.7}}}]}